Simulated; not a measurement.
{"formula": "Ni(NO3)2·2H2O", "space_group": "P2_1/c", "property": "band gap", "method": {"name": "HSE06, without phonons or spin–orbit coupling", "program": "dft", "known_error": "In our tests on 44 magnetic insulators of 3d metals, HSE06 missed the measured gap, mostly an edge of absorption, by 0.7 eV on average, and was usually too wide."}, "notes": ["The least direct gap is taken within one spin.", "The nitrate ion also absorbs light near 4.1 eV, by an excitation within the ion, which a band gap leaves out (in water at 303 nm: Holliman et al., 2017, Sci. Rep. 7, 11105).", "Excitations within a partly filled d shell can absorb light far below this gap.", "The remaining notes are on the crystal's structure and ground state.", "r²SCAN+U+rVV10 can choose the wrong magnetic order, or give one to a crystal that really has none."], "caution": "The crystal's structure or ground state is in some doubt; see the notes after the results.", "structure": {"cell": {"a": 5.606, "b": 5.816, "c": 8.325, "beta": 90.64}, "sites": [["Ni", "2a", 0, 0, 0], ["N", "4e", 0.2499, 0.1533, 0.2984], ["H", "4e", 0.2178, 0.6678, 0.1127], ["H", "4e", 0.4114, 0.7154, 0.512], ["O", "4e", 0.0468, 0.1182, 0.235], ["O", "4e", 0.2429, 0.7571, 0.51], ["O", "4e", 0.2593, 0.2284, 0.9272], ["O", "4e", 0.4323, 0.0774, 0.2406]], "relaxed_in": "r²SCAN+U+rVV10 (U = 2.4 eV on Ni)", "starting_structure": "a calculated one from the Materials Project"}, "values": {"band_gap_eV": 4.98, "gap_type": "between opposite spins", "valence_top_at": "Γ", "conduction_bottom_at": "Γ", "least_direct_gap_eV": 5.15, "least_direct_gap_at": "Γ", "sizes_of_the_largest_moments_within_atomic_spheres_μB": {"Ni": 1.73}}, "ground_state": {"method": "r²SCAN+U+rVV10", "program": "dft", "energy_above_hull_meV_per_atom": 0, "band_gap_eV": 3.57, "magnetic_order": "ferromagnetic", "kind_of_order_is_decided_in_this_method": false}, "notes_on_the_results": {"notes": ["The valence top is in the majority spin, and the conduction bottom in the other.", "The remaining notes are on the crystal's structure and ground state.", "The magnetic order is undecided, since the lowest states are too close to rank with confidence.", "The gap depends on the order: in r²SCAN+U+rVV10 and on the same k-points, another state, with opposed spins and no net moment, has a gap that is 0.10 eV wider."]}, "run_times": {"this_property": ["HSE06 single point with band energies (30 atoms, 24 k-points, bands at 4 k-points, spin-polarised): 57 s on 16 vCPUs (AMD EPYC)."]}}